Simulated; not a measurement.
{"formula": "NaCl", "space_group": "Fm-3m", "property": "the optical frequencies, with the atoms that move in each", "method": {"name": "lattice dynamics at Γ, starting from the crystal as relaxed in vdW-DF2", "program": "VASP 6.6.1", "run_in": "vdW-DF2", "as_run": ["VASP calculated the vibrations at Γ from displacements in vdW-DF2, for the relaxed crystal."], "in_general": "The harmonic frequencies at the zone centre of the primitive cell are calculated in the ground state's own method and magnetic order, for a metal or an insulator. They leave out the longitudinal shift, anharmonicity and the rest of the zone, so they can't show that a crystal is stable. Against 15 or more crystals' measurements, r²SCAN's and HSE06's highest frequency was typically 2 or 3% off, more if soft. Our DFT code gives the force constants, or VASP the forces on displaced atoms, from which our own scripts take them. The scripts impose the crystal's symmetry and the acoustic sum rule, and find the modes."}, "notes": ["VASP calculated the vibrations at Γ from displacements in vdW-DF2, for the relaxed crystal."], "values": {"lowest_optical_vibration_at_Γ_in_cm⁻¹": 163, "highest_vibration_at_Γ_without_the_longitudinal_shift_in_cm⁻¹": 163}, "structure": {"cell": {"a": 5.676}, "sites": [["Na", "4a", 0, 0, 0], ["Cl", "4b", 0.5, 0.5, 0.5]], "relaxed_in": "vdW-DF2", "starting_structure": "a measured one from the Crystallography Open Database"}, "notes_on_the_results": {"notes": ["Optical vibrations at Γ in cm⁻¹: 163 (×3). Its kinetic energy is 61% Na and 39% Cl. In a polar crystal these are the transverse frequencies.", "Each element's frequency in cm⁻¹, if one of its atoms moved in every primitive cell, all in step, with the other atoms held, as a root mean square over sites and directions: Na 127 and Cl 102. The root mean square of all the frequencies at Γ, with the three acoustic ones as zero, is 115 cm⁻¹."]}, "run_times": {"this_calculation": ["VASP, vdW-DF2 forces in one displaced cell for Γ phonons, 2 runs (2 atoms, 6×6×6 k-mesh): 18 s each on 16 vCPUs (AMD EPYC)."]}}